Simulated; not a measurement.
{"material": "amorphous SiO₂/largely crystalline HfO₂ with an oxide layer of 75% Ti and 25% Ce", "family": "dipole layers between amorphous silica and largely crystalline hafnia", "design": {"dopant": "Ti", "codopant": "Ce", "share": 25}, "added_cations_1e14_per_cm2": {"Ce": 1.81, "Ti": 5.44}, "method": "Learned potentials made this structure. NEP89 quenched the two films, and PET-MAD relaxed them, and then, with every mass set to 25 u, melted the middle of the stack at 5000 K, held it at 3200 K for 4.5 ps, cooled it to 1400 K in 9 ps and then to 100 K, and relaxed it. r²SCAN at 500 eV (PAW, Γ point, dipole correction) then relaxed it for up to 12 steps, towards 0.12 eV/Å. Atoms tagged 0 stayed where the potentials put them, and those tagged 2 moved as one body. The undoped stacks' and crystalline oxides' values were calculated beforehand in the DFT code, with the same PAW files. A threshold shift is the vacuum step of a blank, which is the same stack with a layer of HfO₂, less this stack's.", "check_against_measurements": "This method missed its check: for six elements, differences between mean shifts were 0.32 V off, where 0.25 was allowed and predicting no change gives 0.44. That supports a large change's direction, and not its size. The other quantities are unchecked. No measured shift was compared for Ce. Measured with Ti alone, in other stacks: about +0.25 V for 1 nm of its oxide (Maeng et al., Applied Physics Letters 96, 082905, 2010).", "limits": "There is no silicon channel, gate metal or fixed charge, and the layer was put at the interface by hand. The potentials have no explicit long-range electrostatics. PET-MAD's energies favour large dipoles more than r²SCAN's do, so it probably exaggerates differences between layers. The slab's free faces can set its gap. The melt's height is fixed by an assumed volume for each oxide, which the added thickness mostly repeats.", "note": "This is one small glass. Its step scatters from glass to glass by 0.6 to 1.2 V, depending on the layer, so only the mean of many is a prediction. A state's shares are as the DFT code divides it among the atoms, and another division would give other shares.", "zero_of_the_shifts": "The blank only adds HfO₂ to HfO₂, which should shift nothing, yet its vacuum step lies 0.26 ± 0.05 V from that of the stack with no layer, for an unknown cause. So the zero of these shifts is unsure by about that much, and those from the blank were mostly more negative than the measured ones.", "threshold_shift_of_all_cells_V": {"mean": -0.278, "standard_error": 0.061, "cells": 122, "mean_from_the_stack_with_no_layer": -0.015}, "r2SCAN": {"vacuum_step_hafnia_less_silica_eV": 0.178, "slab_gap_eV": 0.869, "highest_filled_state_shares": {"O": 0.93, "Si": 0.0, "Hf": 0.03, "Ce": 0.0, "Ti": 0.04}, "lowest_empty_state_shares": {"O": 0.03, "Si": 0.0, "Hf": 0.0, "Ce": 0.97, "Ti": 0.0}, "threshold_shift_V": -1.233, "largest_force_left_eV_per_angstrom": 0.051, "dopants": {"Ce": {"effective_coordination_number": 4.63, "oxygen_bond_angstrom": 2.196, "share_of_its_oxygens_on_Si": 0.6, "share_of_its_oxygens_on_Hf": 0.3}, "Ti": {"effective_coordination_number": 4.64, "oxygen_bond_angstrom": 1.901, "share_of_its_oxygens_on_Si": 0.2, "share_of_its_oxygens_on_Hf": 0.72}}, "Si_O_Si_bridges": 42, "oxygens_on_one_Si": 11, "O_O_bonds": 0}, "structure_from_the_learned_potentials": {"cell_angstrom": [10.5, 10.5, 29.0], "elements": "O Si O O O Si Si Si Si O O Si O O Si O O Si O O O Si O O O O O Si Si Si O O O O O Si O Si O Si O O O Si Si O O O Si Si O O Si O Si O O O O O O Si O O Si O O O O O O Si Hf O O Hf O Hf O Hf O O Hf O Hf O O O O O Hf Hf Hf O O Hf O O O Hf O Hf O Hf O O O O Hf Hf Hf Hf O Hf O O O Hf O O O O O Hf O Hf O O O O Hf O O O O Hf O O O O O Hf O O Ce O O O O Ti O O Ti Ti Ti O Ti Ce O O O O O O Ti O O O", "tags": "000101101000011110101101111000110100010111000001100111101000011001010111222211211122221111112221221122221111221112222112212122111112211121222211111111111111111111111111", "positions_angstrom": [[9.705, 2.914, 5.31], [5.353, 4.503, 6.721], [2.316, 9.972, 5.835], [6.236, 3.382, 10.518], [0.91, 6.389, 7.651], [9.376, 6.225, 12.035], [6.595, 9.525, 11.102], [0.956, 6.766, 6.051], [1.632, 7.223, 11.679], [6.154, 0.969, 7.916], [7.594, 1.298, 5.748], [10.492, 2.656, 8.46], [0.578, 3.699, 7.365], [7.393, 8.624, 10.008], [4.774, 2.7, 10.918], [1.839, 7.377, 10.064], [6.245, 8.355, 14.926], [9.18, 1.547, 6.087], [5.445, 10.201, 10.152], [6.654, 5.392, 6.342], [1.501, 3.245, 11.599], [5.243, 8.283, 13.661], [1.204, 1.643, 8.838], [1.663, 0.154, 13.399], [8.724, 6.568, 13.465], [7.718, 10.457, 11.784], [9.865, 4.69, 12.05], [7.882, 5.614, 7.347], [3.874, 9.891, 6.371], [2.011, 6.292, 8.836], [0.056, 7.332, 11.947], [6.235, 6.157, 9.951], [5.508, 2.968, 6.204], [2.18, 5.738, 12.033], [10.183, 0.298, 5.737], [0.75, 9.684, 6.3], [4.953, 0.424, 5.669], [7.544, 7.094, 9.637], [9.308, 1.839, 7.685], [2.406, 4.492, 11.047], [4.124, 9.464, 13.859], [3.932, 4.094, 11.048], [0.666, 5.363, 5.228], [6.073, 1.426, 6.351], [3.725, 6.947, 6.534], [9.153, 5.271, 6.502], [5.13, 4.514, 8.342], [1.964, 4.837, 9.52], [10.33, 3.276, 11.468], [10.303, 4.247, 6.044], [4.221, 5.457, 6.076], [9.974, 3.22, 9.869], [0.866, 0.122, 9.207], [0.49, 10.159, 10.615], [6.303, 4.604, 9.453], [3.804, 10.355, 7.936], [9.805, 2.034, 12.298], [2.442, 7.147, 5.598], [4.506, 8.368, 6.297], [0.769, 9.697, 7.934], [0.193, 8.203, 5.834], [9.41, 7.478, 14.681], [0.392, 7.027, 15.177], [7.91, 7.113, 7.998], [4.909, 0.551, 8.885], [2.271, 8.25, 12.704], [7.689, 4.542, 8.568], [4.262, 1.867, 9.593], [3.37, 6.848, 8.13], [4.622, 6.756, 13.686], [8.633, 6.416, 10.62], [2.504, 9.346, 13.891], [0.938, 6.613, 23.333], [0.93, 2.611, 21.765], [0.938, 5.136, 21.949], [4.436, 1.359, 23.346], [7.928, 3.666, 18.2], [2.53, 10.224, 17.268], [2.688, 5.463, 23.765], [0.993, 2.301, 19.663], [0.783, 3.663, 18.126], [2.113, 9.05, 15.46], [6.186, 4.022, 22.239], [6.188, 0.211, 23.772], [0.934, 1.356, 23.345], [7.934, 10.39, 21.951], [6.166, 9.028, 20.085], [2.684, 3.776, 20.086], [2.616, 6.364, 19.816], [1.217, 2.933, 14.839], [7.833, 2.406, 16.468], [4.294, 2.208, 19.545], [7.936, 6.612, 23.336], [4.433, 7.86, 21.758], [0.936, 10.391, 21.944], [9.609, 4.964, 18.34], [2.685, 2.653, 23.72], [7.931, 2.613, 21.76], [9.774, 1.248, 19.884], [9.715, 10.227, 18.479], [6.189, 7.902, 23.713], [7.935, 1.361, 23.344], [4.437, 10.387, 21.957], [2.686, 4.021, 22.244], [9.619, 3.841, 20.085], [8.056, 9.027, 18.133], [2.591, 1.206, 19.835], [7.643, 6.117, 18.088], [6.186, 9.274, 22.241], [9.685, 9.277, 22.23], [6.29, 10.282, 18.273], [4.787, 2.318, 16.35], [6.136, 1.21, 19.801], [4.437, 6.607, 23.34], [2.68, 7.905, 23.71], [9.678, 2.657, 23.722], [7.932, 7.862, 21.751], [1.069, 7.692, 19.569], [3.026, 8.203, 17.696], [9.687, 5.468, 23.763], [4.435, 5.136, 21.95], [4.392, 5.553, 18.366], [9.686, 7.908, 23.701], [4.299, 7.566, 19.466], [4.433, 2.609, 21.76], [2.685, 9.273, 22.236], [0.88, 1.042, 17.693], [5.646, 8.285, 17.735], [9.781, 9.072, 20.109], [2.704, 8.895, 20.126], [7.792, 7.601, 19.625], [9.687, 0.213, 23.761], [6.186, 5.461, 23.764], [8.079, 1.035, 18.134], [0.697, 8.947, 17.859], [7.897, 2.349, 19.746], [2.682, 0.211, 23.764], [6.078, 6.448, 19.927], [7.936, 5.14, 21.948], [0.938, 7.862, 21.747], [6.183, 2.654, 23.715], [9.684, 4.024, 22.244], [6.284, 3.834, 20.182], [9.679, 6.595, 19.59], [2.777, 2.096, 13.73], [2.924, 6.068, 15.884], [6.414, 3.143, 15.417], [3.205, 1.052, 15.71], [9.504, 3.911, 16.391], [0.291, 2.601, 16.332], [5.92, 8.561, 12.212], [5.8, 5.872, 16.08], [6.175, 4.943, 18.672], [4.399, 5.494, 15.006], [6.709, 7.429, 16.44], [8.484, 7.358, 15.972], [1.73, 7.297, 16.453], [9.716, 10.444, 12.637], [6.268, 0.867, 16.49], [4.489, 1.904, 12.269], [3.975, 3.675, 14.81], [5.562, 3.127, 18.011], [9.473, 1.448, 15.763], [9.494, 9.011, 14.093], [2.639, 4.806, 18.489], [1.062, 6.167, 17.865], [4.271, 0.495, 18.079], [3.25, 3.197, 17.723]]}, "structure_after_r2SCAN": {"cell_angstrom": [10.5, 10.5, 29.0], "elements": "O Si O O O Si Si Si Si O O Si O O Si O O Si O O O Si O O O O O Si Si Si O O O O O Si O Si O Si O O O Si Si O O O Si Si O O Si O Si O O O O O O Si O O Si O O O O O O Si Hf O O Hf O Hf O Hf O O Hf O Hf O O O O O Hf Hf Hf O O Hf O O O Hf O Hf O Hf O O O O Hf Hf Hf Hf O Hf O O O Hf O O O O O Hf O Hf O O O O Hf O O O O Hf O O O O O Hf O O Ce O O O O Ti O O Ti Ti Ti O Ti Ce O O O O O O Ti O O O", "tags": "000101101000011110101101111000110100010111000001100111101000011001010111222211211122221111112221221122221111221112222112212122111112211121222211111111111111111111111111", "positions_angstrom": [[9.705, 2.914, 5.31], [5.353, 4.503, 6.721], [2.316, 9.972, 5.835], [6.221, 3.444, 10.534], [0.91, 6.389, 7.651], [9.378, 6.295, 11.938], [6.604, 9.555, 11.076], [0.956, 6.766, 6.051], [1.628, 7.223, 11.641], [6.154, 0.969, 7.916], [7.594, 1.298, 5.748], [10.492, 2.656, 8.46], [0.578, 3.699, 7.365], [7.41, 8.685, 9.962], [4.825, 2.655, 10.918], [1.795, 7.373, 10.028], [6.392, 8.298, 14.703], [9.18, 1.547, 6.087], [5.438, 10.211, 10.139], [6.654, 5.392, 6.342], [1.417, 3.231, 11.488], [5.273, 8.248, 13.541], [1.204, 1.643, 8.838], [1.705, 0.163, 13.149], [8.617, 6.639, 13.303], [7.666, 10.478, 11.843], [9.89, 4.777, 11.981], [7.882, 5.614, 7.347], [3.874, 9.891, 6.371], [2.011, 6.292, 8.836], [0.07, 7.379, 11.933], [6.252, 6.19, 9.942], [5.508, 2.968, 6.204], [2.156, 5.724, 11.987], [10.183, 0.298, 5.737], [0.75, 9.684, 6.3], [4.953, 0.424, 5.669], [7.546, 7.151, 9.611], [9.308, 1.839, 7.685], [2.386, 4.466, 11.027], [4.158, 9.414, 13.835], [3.862, 3.944, 11.231], [0.666, 5.363, 5.228], [6.073, 1.426, 6.351], [3.725, 6.947, 6.534], [9.153, 5.271, 6.502], [5.13, 4.514, 8.342], [2.067, 4.82, 9.48], [10.256, 3.348, 11.392], [10.303, 4.247, 6.044], [4.221, 5.457, 6.076], [9.929, 3.31, 9.798], [0.762, 0.131, 9.222], [0.243, 10.262, 10.608], [6.31, 4.637, 9.447], [3.804, 10.355, 7.936], [9.604, 2.16, 12.182], [2.442, 7.147, 5.598], [4.506, 8.368, 6.297], [0.769, 9.697, 7.934], [0.193, 8.203, 5.834], [9.424, 7.432, 14.521], [0.448, 6.965, 14.796], [7.91, 7.113, 7.998], [4.909, 0.551, 8.885], [2.374, 8.262, 12.559], [7.689, 4.542, 8.568], [4.288, 1.898, 9.561], [3.37, 6.848, 8.13], [4.659, 6.724, 13.524], [8.692, 6.47, 10.504], [2.53, 9.378, 13.731], [0.817, 6.58, 22.91], [0.809, 2.578, 21.342], [0.817, 5.103, 21.526], [4.315, 1.326, 22.922], [7.802, 3.657, 17.737], [2.379, 10.292, 17.1], [2.567, 5.43, 23.342], [0.794, 2.316, 19.221], [0.667, 3.67, 17.678], [1.975, 9.098, 15.232], [6.064, 3.99, 21.816], [6.067, 0.178, 23.348], [0.813, 1.323, 22.922], [7.813, 10.357, 21.528], [6.101, 9.028, 19.671], [2.556, 3.66, 19.658], [2.485, 6.307, 19.439], [1.104, 2.97, 14.416], [7.722, 2.372, 15.994], [4.163, 2.152, 19.109], [7.815, 6.579, 22.912], [4.312, 7.827, 21.334], [0.815, 10.358, 21.52], [9.482, 4.968, 17.902], [2.564, 2.62, 23.296], [7.81, 2.58, 21.336], [9.63, 1.204, 19.483], [9.568, 10.189, 18.082], [6.068, 7.869, 23.29], [7.814, 1.328, 22.92], [4.316, 10.354, 21.533], [2.565, 3.988, 21.82], [9.511, 3.803, 19.629], [7.939, 8.96, 17.654], [2.358, 1.096, 19.039], [7.549, 6.096, 17.788], [6.065, 9.241, 21.818], [9.564, 9.244, 21.806], [6.195, 10.254, 17.86], [4.69, 2.264, 15.99], [6.039, 1.185, 19.384], [4.316, 6.574, 22.917], [2.559, 7.872, 23.287], [9.557, 2.624, 23.298], [7.811, 7.829, 21.327], [0.948, 7.638, 19.198], [2.966, 8.206, 17.34], [9.566, 5.434, 23.34], [4.314, 5.103, 21.527], [4.271, 5.524, 18.022], [9.565, 7.875, 23.277], [4.186, 7.515, 19.093], [4.312, 2.576, 21.337], [2.564, 9.24, 21.812], [0.558, 1.051, 17.158], [5.558, 8.229, 17.386], [9.565, 9.013, 19.698], [2.597, 8.874, 19.712], [7.698, 7.595, 19.265], [9.566, 0.18, 23.338], [6.065, 5.428, 23.34], [7.982, 1.022, 17.67], [0.636, 8.989, 17.586], [7.763, 2.341, 19.305], [2.56, 0.178, 23.341], [5.966, 6.428, 19.555], [7.814, 5.107, 21.525], [0.817, 7.829, 21.324], [6.062, 2.62, 23.291], [9.563, 3.992, 21.821], [6.205, 3.818, 19.765], [9.591, 6.545, 19.188], [2.761, 2.1, 13.412], [2.952, 6.007, 15.629], [6.286, 3.194, 15.052], [3.034, 1.077, 15.423], [9.383, 3.831, 15.94], [0.166, 2.561, 15.846], [5.886, 8.521, 12.077], [5.81, 5.819, 15.904], [6.055, 4.934, 18.278], [4.443, 5.43, 14.788], [6.78, 7.381, 16.242], [8.608, 7.125, 15.852], [1.757, 7.283, 16.114], [9.557, 10.685, 12.916], [6.185, 0.846, 16.032], [4.648, 1.741, 12.207], [3.886, 3.646, 14.498], [5.434, 3.055, 17.658], [9.3, 1.436, 15.021], [9.431, 9.024, 14.13], [2.521, 4.771, 18.072], [0.97, 6.183, 17.461], [4.251, 0.495, 17.663], [3.144, 3.204, 17.299]]}, "run_times": ["melt and quench of 2 cells with the learned potential PET-MAD, 64 runs (168 atoms): 2,931 to 5,860 s each on 4 vCPUs (AMD EPYC).", "r²SCAN relaxation, 128 runs (168 atoms): 215 to 11,271 s each on 16 vCPUs (AMD EPYC, Intel Xeon).", "HSE06 single point, 4 runs (168 atoms): 455 to 694 s each on 16 vCPUs (AMD EPYC)."]}